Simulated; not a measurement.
{"formula": "Sb2Se", "space_group": "Cmm2", "property": "Bader charges", "method": {"name": "r²SCAN+rVV10, with Bader's analysis of the density", "program": "our DFT code", "known_error": "In our tests on over 100 crystals, our DFT code's and VASP's mean charges of an element differed by 0.01 e in the median, and by about 0.3 e at most, in perchlorates, where our DFT code's match a calculation with all the electrons."}, "notes": ["Sites are numbered by element in the order of the structure's list, and are given only where an element's atoms differ by 0.05 e or more.", "A Bader charge is not an oxidation state: in a salt it's usually smaller, and in an alloy it also counts how the atoms share the space.", "Our own script averages the atoms' charges, and gives any maximum of the density on a bond between two like atoms of a non-metal or metalloid to those atoms.", "Electrons between the atoms, as in an electride, count as an atom's unless the density has a maximum there.", "The values leave out spin–orbit coupling."], "caution": "The crystal's structure or ground state is in some doubt; see the notes after the results.", "values": {"mean_charges_e": {"Sb": 0.31, "Se": -0.62}, "charges_of_unlike_sites_e": {"Sb1": 0.7, "Sb2": 0.0, "Sb3": 0.27}, "mean_basin_volumes_Å3": {"Sb": 27.5, "Se": 29.7}}, "structure": {"cell": {"a": 4.166, "b": 13.594, "c": 5.977}, "sites": [["Sb", "2a", 0, 0, 0], ["Sb", "2a", 0, 0, 0.4943], ["Sb", "4e", 0, 0.3357, 0.536], ["Se", "4e", 0, 0.354, 0.9873]], "relaxed_in": "r²SCAN+rVV10", "starting_structure": "a calculated one from the Alexandria database"}, "ground_state": {"method": "r²SCAN+rVV10", "program": "our DFT code", "energy_above_hull_meV_per_atom": 88, "magnetic_order": "none"}, "notes_on_the_results": {"notes": ["The remaining notes are on the crystal's structure and ground state.", "Another structure of this formula, one built by analogy with a form of Sb₂Te, in space group P-3m1, whose strongest bonds, judged by their lengths, form layers, lies 66 meV per atom below the crystal."]}, "run_times": {"this_property": ["Our DFT code, r²SCAN+rVV10 single point with Bader charges (6 atoms, 540 k-points): 34 s on 4 vCPUs (AMD EPYC)."]}}